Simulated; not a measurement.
{"formula": "Y4CoAg", "space_group": "C2/c", "property": "electric field gradients and quadrupole couplings", "method": {"name": "r²SCAN", "program": "dft", "known_error": "In our tests on 74 crystals, none a known magnet or with a U, 83 quadrupole couplings lay typically 10% from the measured ones, but small ones can be far off, and in four salts with nearly degenerate d orbitals Fe's Mössbauer splittings were mostly 1.6 to 3 times too large."}, "notes": ["The gradients are for atoms at rest. Vzz is the tensor's principal value of largest size. A coupling is the size of eQVzz/h, for the isotope's tabulated quadrupole moment Q (Stone, IAEA, INDC(NDS)-0833, 2021). A site's number counts its element's sites in the structure's order.", "The gradients are those of the magnetic state, whose order, uneven filling of the orbitals or slight distortion can give a site a gradient or an asymmetry that the structure's symmetry forbids. Where it makes a site's atoms differ, the largest is given. An NQR line leaves out the hyperfine field of that order, which would split it.", "The remaining notes are on the crystal's structure and ground state.", "r²SCAN puts the magnetic metals Cr, Fe and Co too low in energy beside many of their compounds, so one that has been made can seem unstable, most of all where that element is among its competing phases.", "r²SCAN can give a metal moments that are too large, or that the real one lacks, and can choose the wrong order."], "caution": "Some of these results are doubtful; see the notes after them.", "values": {"sites": {"Y1": {"Vzz_1e21_V_per_m2": 5.08, "asymmetry": 0.41}, "Y2": {"Vzz_1e21_V_per_m2": -3.46, "asymmetry": 0.51}, "Co": {"Vzz_1e21_V_per_m2": 1.84, "asymmetry": 0.55, "Vzz_axis": "along b", "isotope": "59Co", "quadrupole_coupling_size_MHz": 18.7, "highest_NQR_line_MHz": 3.88}, "Ag": {"Vzz_1e21_V_per_m2": -6.07, "asymmetry": 0.02}}}, "structure": {"cell": {"a": 8.448, "b": 12.363, "c": 6.206, "beta": 104.81}, "sites": [["Y", "8f", 0.1001, 0.1708, 0.0354], ["Y", "8f", 0.21, 0.4207, 0.4147], ["Co", "4e", 0, 0.0027, 0.25], ["Ag", "4e", 0, 0.6287, 0.25]], "relaxed_in": "r²SCAN", "starting_structure": "a calculated one from the Alexandria database"}, "ground_state": {"method": "r²SCAN", "program": "dft", "energy_above_hull_meV_per_atom": 32, "magnetic_order": "antiferromagnetic"}, "notes_on_the_results": {"notes": ["By Löwdin's projections, Co's d orbitals hold 7.89 electrons, and dxy + dx²−y² − (dxz + dyz)/2 − dz² is −0.02, with z along the axis of Vzz. These counts move charge from anions to cations, so they compare only between sites with like neighbours, and to about 0.03 electron. A positive imbalance makes Vzz more positive, but uneven p orbitals, which aren't counted, often outweigh it.", "At Y1, Y2 and Ag, a coarser mesh of k-points may change the gradient by up to a quarter, or by 0.04 × 10²¹ V/m² where it is small.", "The remaining notes are on the crystal's structure and ground state.", "Another structure of this formula, one from Alexandria in space group F-43m, lies 11 meV per atom below the crystal."]}, "run_times": {"this_property": ["r²SCAN single point with electric field gradients, 2 runs (24 atoms, spin-polarised): 4.5 min (144 k-points) and 7.8 min (320 k-points) on 16 vCPUs (Intel Xeon).", "r²SCAN single point (24 atoms, 144 k-points, spin-polarised): 4.1 min on 16 vCPUs (Intel Xeon).", "Together these used 4.4 vCPU-hours."]}}